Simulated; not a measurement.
{"formula": "ZrV2", "space_group": "Fd-3m", "property": "relaxed structure and ground state", "method": {"name": "revPBE+D3", "program": "dft", "in_general": "The crystal is relaxed with density functional theory in a plane-wave PAW code, using revPBE+D3, with spin. That is revPBE, a GGA functional, with the D3(BJ) correction for dispersion forces. DFT starts from a learned potential's guess (PET-MAD or PET-OMat) where that lies near the starting structure, and from the starting structure too where the guess goes far. A few collinear magnetic orders are tried wherever a moment survives, and the relaxation keeps the starting symmetry unless such an order lowers it. All this is at 0 K, for perfectly ordered crystals, without zero-point energy, spin–orbit coupling or a Hubbard U."}, "structure": {"origin_choice": 2, "cell": {"a": 7.191}, "sites": [["Zr", "8a", 0.125, 0.125, 0.125], ["V", "16d", 0.5, 0.5, 0.5]], "relaxed_in": "revPBE+D3", "starting_structure": "a measured one from the Crystallography Open Database", "before_relaxation": {"space_group": "Fd-3m", "origin_choice": 2, "cell": {"a": 7.439}, "sites": [["Zr", "8a", 0.125, 0.125, 0.125], ["V", "16d", 0.5, 0.5, 0.5]]}}, "values": {"volume_Å3_per_atom": 15.5, "density_g_per_cm3": 6.9, "formation_energy_eV_per_atom": 0.081, "band_gap_eV": 0.0, "magnetic_order": "none"}, "measured": ["Measured at an unlisted temperature: a = 7.439 Å (Physica Status Solidi, Sectio A: Applied Research 31, 655, 1975; COD 1539828). The relaxed volume is 9.7% smaller."], "notes_on_the_results": {"notes": ["Relaxed ZrV₂: space group Fd-3m, 6 atoms in the primitive cell, 15.50 Å³ per atom, 6.90 g/cm³", "Neighbours: Zr has 12 V at 2.98 Å and 4 Zr at 3.11 Å. V has 6 V at 2.54 Å and 6 Zr at 2.98 Å [icosahedron].", "Formation energy: 0.081 eV per atom, from hcp Zr (space group P6_3/mmc) and bcc V (space group Im-3m).", "Magnetism: no moments. No lower state came from starting with parallel or opposed spins.", "Band gap (revPBE+D3): none, so it is a metal. The density of states at the Fermi level, averaged over about 0.1 eV, is 1.62 per eV per atom."]}, "run_times": {"this_calculation": ["revPBE+D3 single point, 12 runs: from 4 s (6 atoms, 5×5×5 k-mesh, spin-polarised) to 78 s (12 atoms, 256 k-points, spin-polarised, light settings) on 4 vCPUs, summing to 4.2 min.", "revPBE+D3 relaxation (6 atoms, 7×7×7 k-mesh, 5 steps): 7 s on 4 vCPUs (Intel Xeon).", "revPBE+D3 single point with band energies (6 atoms, 8×8×8 k-mesh, bands at 96 k-points): 20 s on 4 vCPUs (Intel Xeon).", "s-dftd3, D3 dispersion energies at several volumes (6 atoms): 1 s on 4 vCPUs (Intel Xeon).", "Together these used 18 vCPU-minutes."]}}